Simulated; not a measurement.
{"title": "Diffusion of Sb through Au, by vacancies", "series": ["Guests in Au, on the host's site", "Sb in elemental metals, on the host's site"], "method": "Plane-wave PAW DFT in our DFT code, in a neutral periodic cell of the ideal crystal, of fixed size, at 0 K, with no zero-point energy or spin–orbit coupling. The learned potential PET-MAD-S 1.6 proposed starting structures, and gives none of the values. r²SCAN relaxed them with quicker settings: a 2×2×2 k-mesh, a smearing of 0.2 eV, coarser grids, larger cores for a host's late metals, and plane waves that fade out around 390 eV. r²SCAN's energies are single points at those structures, on a 6×6×6 mesh (interpolated from a coarser one) with that cutoff at 450 eV and a search for lower electronic and magnetic states, and are extrapolated from a smearing of 0.1 eV to none. PBEsol, RPBE and optB86b-vdW gave single points on the coarse mesh, with spin only where r²SCAN has moments and with those structures stretched to each one's own lattice, and take r²SCAN's correction for the mesh.", "search": "The potential found 3 forms and tried 19 paths between them. r²SCAN then made 4 relaxations, screened the saddles that could matter by single points, and made 2 climbing-image elastic bands, from bent starts. No saddle's vibrations were calculated. The search allows one vacancy, within 5.3 Å of the guest, and at most one host atom on a wrong site, so it leaves out clusters of vacancies. This is diffusion through the perfect lattice, while in a real film grain boundaries are often much faster.", "definitions": "The migration barrier is the highest saddle of the lowest path found on which the guest can travel without end, over the defect's lowest form. The pair has to travel as a whole, so the vacancy must also get round the guest, or leave it and come back. A binding energy is positive where the two attract. The activation energies are the highest saddle over the lone guest on its site, with and without the cost of making the vacancy, and hold at low temperature while few guests are paired. But where a vacancy costs less than the binding energy, most guests on these sites are paired in equilibrium, so the one with equilibrium vacancies counts from the pair, and equals the migration barrier. Clusters aren't allowed for. A guest that prefers another sort of site has to pay that difference too. A removed host atom joins the host. A relaxation volume is by how much the defect would swell a free crystal, and directions are on the conventional cell's three axes.", "known_errors": "Against measurements, the main method's activation energies were 7% off on average (0.23 eV, and at worst 32% too low, for Pt in Pt) for self-diffusion in 9 metals, and 6% off on average (0.22 eV, and at worst 17% too high, for Al in Zr) for 14 solutes in Ni, W, Ti and Zr. Differences between guests in one host were off by 0.28 eV, which is 74% of their mean size, and 10 of the 11 over 0.3 eV had the right sign. That misses our mark for the differences. The barrier wasn't checked apart from the other terms. In tests, a final mesh 1.6 times as dense moved 9 barriers by 0.01 eV on average (0.4% of their size, and 0.03 eV at most), and 21 vacancies' formation energies by 0.03 eV on average (1.4% of their size, and 0.13 eV at most). Cells of twice the size moved 14 barriers by 0.09 eV on average (3.0% of their size, and 0.39 eV at most), and 12 vacancies' formation energies by 0.07 eV on average (2.3% of their size, and 0.29 eV at most). VASP in our DFT code's place moved 7 barriers by 0.01 eV on average (0.3% of their size, and 0.02 eV at most), and 4 vacancies' formation energies by 0.01 eV on average (0.3% of their size, and 0.02 eV at most). The search can miss a lower path or form. Of 53 routes that a test searched again, twice as hard and with other potentials, 4 ended with a saddle or a resting form over 0.1 eV lower, and 2 with one that much higher, by up to 23% of the barrier. Binding energies are less sure in proportion. The denser mesh moved 7 of them by 0.03 eV on average (9% of their size, and 0.06 eV at most), and the larger cells moved 10 by 0.04 eV (10%, and 0.14 eV at most).", "host": {"name": "Au", "structure": "face-centred cubic", "space_group": "Fm-3m (225)", "r²SCAN lattice constants, Å": [4.125, 4.125, 4.125], "r²SCAN bulk modulus, GPa": 154, "supercell": "108 sites, at least 12.37 Å from their images"}, "values": {"migration barrier, eV": {"r²SCAN": 0.54, "PBEsol": 0.74, "RPBE": 0.5, "optB86b-vdW": 0.64}, "vacancy's formation energy, eV": {"r²SCAN": 0.43, "PBEsol": 0.66, "RPBE": 0.29, "optB86b-vdW": 0.61}, "activation energy with equilibrium vacancies, eV": {"r²SCAN": 0.77, "PBEsol": 1.19, "RPBE": 0.64, "optB86b-vdW": 1.06}, "binding energy of the lowest pair, eV": {"r²SCAN": 0.21, "PBEsol": 0.21, "RPBE": 0.15, "optB86b-vdW": 0.19}, "activation energy at a fixed concentration of vacancies, eV": {"r²SCAN": 0.34, "PBEsol": 0.53, "RPBE": 0.35, "optB86b-vdW": 0.45}, "r²SCAN binding energy of a pair 5.05 Å apart, partly with the quicker settings, eV": 0.05, "the path's highest hop that moves the guest": {"in which": "the guest moves 2.57 Å", "its top over the lowest pair, eV": {"r²SCAN": 0.44, "PBEsol": 0.53, "RPBE": 0.44, "optB86b-vdW": 0.47}}, "directions": "That barrier is for travel in all three dimensions.", "agreement": "r²SCAN, PBEsol, RPBE and optB86b-vdW put the migration barrier from 0.50 to 0.74 eV, a spread of 44% of r²SCAN's value."}, "rates": {"about": "Each is log₁₀ of a rate in s⁻¹, as ν exp(−E/kT) with that functional's energy. ν is 1.2 THz, the frequency in a sine-shaped well of the limiting hop's r²SCAN height, length and mass. That leaves out the entropy and the number of equivalent hops, which can add two or more decades, and an error of 0.1 eV is 0.75 decades at 400 °C.", "one pair's passages over the highest saddle": {"100 °C": {"r²SCAN": 4.7, "PBEsol": 2.0, "RPBE": 5.3, "optB86b-vdW": 3.4}, "400 °C": {"r²SCAN": 8.0, "PBEsol": 6.5, "RPBE": 8.3, "optB86b-vdW": 7.3}, "800 °C": {"r²SCAN": 9.5, "PBEsol": 8.6, "RPBE": 9.7, "optB86b-vdW": 9.1}}, "one guest atom's, with equilibrium vacancies": {"100 °C": {"r²SCAN": 1.7, "PBEsol": -4.0, "RPBE": 3.5, "optB86b-vdW": -2.3}, "400 °C": {"r²SCAN": 6.3, "PBEsol": 3.2, "RPBE": 7.3, "optB86b-vdW": 4.1}, "800 °C": {"r²SCAN": 8.5, "PBEsol": 6.5, "RPBE": 9.1, "optB86b-vdW": 7.1}}}, "the lowest form, in r²SCAN": {"form": "The guest is on a site of Au, 0.17 Å from its centre. Empty site: Au (2.7 Å from the guest).", "guest's nearest atoms' distances, Å": {"Au": [2.86, 2.86, 2.86, 2.86, 2.97, 2.98, 3.02, 3.04, 3.04, 3.04, 3.04]}, "guest's Bader charge, e": 0.66, "guest's Bader volume, Å³": 19.5, "guest's moment, μB": 0.0, "relaxation volume, Å³": -0.4, "atoms around the guest (x y z from it, Å)": "Au 0.09 -1.97 -2.06; Au 0.09 -1.97 2.06; Au -1.98 0.09 -2.06; Au -1.98 0.09 2.06; Au 2.22 -1.98 0.00; Au -1.98 2.22 0.00; Au 2.13 2.14 0.00; Au 2.20 0.11 -2.09; Au 2.20 0.11 2.09; Au 0.10 2.21 2.09; Au 0.10 2.21 -2.09"}, "the highest saddle, in r²SCAN": {"on a hop in which": "an atom of Au moves 2.87 Å", "that atom's nearest atoms' distances, Å": {"Sb": [2.66], "Au": [2.66, 2.7, 2.7, 3.04, 3.04, 3.32, 3.32]}, "guest's nearest atoms' distances, Å": {"Au": [2.66, 2.92, 2.92, 2.92, 2.92, 2.94, 2.94, 2.94, 2.97, 2.97, 3.09]}, "guest's Bader charge, e": 0.69, "guest's Bader volume, Å³": 18.2, "guest's moment, μB": 0.0, "relaxation volume, Å³": 3.0, "atoms around the guest (x y z from it, Å)": "Au -2.14 -1.12 1.12; Au -0.09 -2.08 -2.04; Au -0.09 2.04 2.08; Au 2.03 2.11 0.01; Au 2.03 -0.01 -2.11; Au -0.11 2.08 -2.08; Au 2.04 -2.11 0.00; Au 2.04 0.00 2.11; Au -2.17 -0.05 -2.02; Au -2.17 2.02 0.05; Au 0.11 -2.18 2.19"}, "path": {"about": "Energies here are r²SCAN's with the quicker settings, over form A, which is the lowest with the final ones. These hops can be repeated without end, and each round advances the guest by 1.46 Å along [1 0 -1] on average.", "forms": {"A": {"energy, eV": 0.0, "form": "The guest is on a site of Au, 0.17 Å from its centre. Empty site: Au (2.7 Å from the guest)."}}, "hops": [{"from": "A", "to": "A", "in which": "an atom of Au moves 2.87 Å", "top, eV": 0.5}, {"from": "A", "to": "A", "in which": "the guest moves 2.57 Å", "top, eV": 0.5}]}, "run_times": ["r²SCAN relaxation of the perfect supercell, in our DFT code (108 atoms): 112 s on 16 vCPUs (AMD EPYC).", "r²SCAN single points at the full cutoff, on the fine mesh with a search for lower electronic states, and on the coarse mesh, in our DFT code, 6 runs (107 to 108 atoms): 39 to 47 s each on one H100.", "single points in PBEsol, RPBE, optB86b-vdW, in our DFT code, 4 runs (107 to 108 atoms): 10 to 31 s each on one H100.", "relaxations of a reference crystal or molecule in each functional, in our DFT code, 4 runs (1 to 6 atoms): 12 to 57 s each on 8 vCPUs (AMD EPYC, Intel Xeon).", "a search for forms and paths with the learned potential PET-MAD-S 1.6, which only proposes structures (107 atoms): 266 s on 8 vCPUs (Intel Xeon).", "a stretch of the search for the lowest path, which is many r²SCAN relaxations and elastic bands, in our DFT code (107 atoms): 39 s on one H100.", "a search for single sites' forms with the learned potential PET-MAD-S 1.6, which only proposes structures, 2 runs (107 to 108 atoms): 117 to 205 s each on 4 vCPUs (Intel Xeon).", "r²SCAN relaxations of one site, in our DFT code, 2 runs (107 to 108 atoms): 84 to 128 s each on 8 vCPUs (AMD EPYC, AMD EPYC 9755)."]}